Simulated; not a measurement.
{"formula": "Ba2YCu3O7", "space_group": "Pmmm", "property": "phonon spectrum", "method": {"name": "harmonic phonons by finite displacements in r²SCAN", "program": "The DFT code for the forces and phonopy 4.13 for the interpolation, with our own scripts for the force constants and sums", "known_error": "In our tests on crystals that r²SCAN makes magnetic metals, the highest optical frequency at Γ, without any longitudinal shift, was typically 4% from the measured one and at worst 19% (12 crystals), but it gave a stable ferromagnet (hcp Co) a large imaginary mode in two programs."}, "notes": ["The force constants are from frozen waves at 9 distinct wavevectors, on a superlattice that is at least 10 Å across.", "The k-mesh stands for a supercell 45 Å across, and not the 48 or more that we aim at in a metal, to keep within our limits on one calculation's memory and time. The softest waves were calculated again with more k-points.", "The electrons are smeared by 0.15 eV, which weakens any anomaly that comes from the Fermi surface.", "The sums over the modes are given whether or not the crystal survives to each temperature, and leave out anharmonicity, thermal expansion, the electrons' part and the spins' part.", "The k-points can move a metal's low modes far: in our tests a denser mesh raised one by half in one metal, and made a large imaginary one real in another.", "The spectrum is that of this magnetic state, and weak moments that the real metal lacks could hide an instability.", "An instability that the Fermi surface causes between the calculated wavevectors could be missed, as could a weak one to a uniform strain.", "The Debye temperature is that of a Debye spectrum with the same mean frequency, and can lie far from the usual one, which rests on the sound waves.", "The dispersion's lines are in the reciprocal axes of the conventional cell, and run from Γ up to the wave that doubles the primitive cell. A point with * is interpolated, which is least sure for the lowest branches, and can make a real mode imaginary.", "Wavevectors q are in the reciprocal axes of the conventional cell.", "The remaining notes are on the crystal's structure and ground state.", "Without a U, r²SCAN can turn an insulating oxide or halide with moments into a metal.", "r²SCAN can give a metal moments that are too large, or that the real one lacks, and can choose the wrong order."], "caution": "Some of these results are doubtful; see the notes after them.", "structure": {"cell": {"a": 3.82, "b": 3.868, "c": 11.638}, "sites": [["Ba", "2q", 0, 0, 0.318], ["Y", "1a", 0, 0, 0], ["Cu", "1h", 0.5, 0.5, 0.5], ["Cu", "2t", 0.5, 0.5, 0.1455], ["O", "1d", 0.5, 0, 0.5], ["O", "2r", 0, 0.5, 0.1222], ["O", "2s", 0.5, 0, 0.1223], ["O", "2t", 0.5, 0.5, 0.3411]], "relaxed_in": "r²SCAN", "starting_structure": "a measured one from the Crystallography Open Database"}, "values": {"has_imaginary_modes": false, "highest_frequency_cm-1": 578, "optical_frequencies_at_gamma_cm-1": [63, 78, 79, 79, 107, 109, 115, 137, 139, 144, 146, 148, 154, 176, 182, 186, 209, 216, 248, 281, 306, 319, 341, 342, 355, 361, 364, 381, 412, 468, 483, 532, 539, 559, 569, 576], "frequencies_at_zone_boundary_cm-1": {"q = (0, 0, 1/2)": [35, 40, 41, 45, 65, 70, 87, 94, 108, 131, 131, 135, 139, 148, 155, 159, 176, 181, 189, 210, 216, 256, 281, 307, 315, 342, 342, 355, 361, 365, 381, 418, 471, 483, 532, 539, 558, 569, 576], "q = (1/2, 1/2, 0)": [77, 86, 102, 104, 105, 114, 117, 122, 141, 147, 165, 167, 168, 173, 196, 196, 215, 231, 246, 252, 253, 281, 286, 300, 302, 303, 339, 340, 361, 370, 397, 408, 426, 432, 489, 495, 505, 536, 554], "q = (1/2, 0, 1/2)": [81, 83, 94, 95, 96, 115, 125, 131, 132, 142, 143, 158, 160, 166, 189, 193, 212, 233, 234, 265, 276, 278, 316, 324, 335, 346, 353, 356, 377, 379, 400, 443, 454, 457, 468, 482, 506, 520, 549], "q = (1/2, 1/2, 1/2)": [81, 93, 97, 100, 104, 115, 119, 121, 141, 147, 165, 167, 168, 173, 195, 196, 227, 231, 231, 243, 260, 286, 287, 300, 301, 302, 339, 340, 362, 369, 397, 410, 427, 432, 490, 499, 505, 527, 559], "q = (0, 1/2, 0)": [83, 87, 87, 98, 104, 106, 112, 132, 134, 138, 145, 161, 172, 187, 195, 196, 205, 245, 253, 257, 262, 267, 271, 305, 333, 335, 358, 364, 368, 406, 406, 428, 434, 445, 447, 513, 543, 549, 561], "q = (0, 1/2, 1/2)": [83, 87, 92, 94, 95, 112, 116, 132, 135, 137, 148, 158, 171, 191, 193, 198, 205, 242, 257, 258, 258, 265, 270, 305, 335, 336, 360, 363, 368, 402, 410, 429, 432, 444, 448, 513, 543, 549, 561], "q = (1/2, 0, 0)": [88, 91, 94, 94, 95, 101, 122, 131, 134, 142, 146, 159, 161, 166, 188, 194, 212, 225, 232, 270, 276, 280, 324, 328, 335, 341, 344, 356, 377, 386, 394, 447, 450, 455, 468, 483, 506, 520, 548]}, "dispersion_cm-1": {"(ζ, 0, 0)": {"ζ = 0": [0, 0, 0, 63, 78, 79, 79, 107, 109, 115, 137, 139, 144, 146, 148, 154, 176, 182, 186, 209, 216, 248, 281, 306, 319, 341, 342, 355, 361, 364, 381, 412, 468, 483, 532, 539, 559, 569, 576], "ζ = 1/4*": [53, 55, 79, 85, 88, 114, 115, 125, 125, 133, 138, 141, 160, 160, 166, 174, 184, 211, 220, 222, 233, 269, 311, 319, 323, 339, 341, 362, 368, 382, 382, 425, 432, 477, 518, 525, 530, 536, 556], "ζ = 1/2": [88, 91, 94, 94, 95, 101, 122, 131, 134, 142, 146, 159, 161, 166, 188, 194, 212, 225, 232, 270, 276, 280, 324, 328, 335, 341, 344, 356, 377, 386, 394, 447, 450, 455, 468, 483, 506, 520, 548]}, "(0, ζ, 0)": {"ζ = 0": [0, 0, 0, 63, 78, 79, 79, 107, 109, 115, 137, 139, 144, 146, 148, 154, 176, 182, 186, 209, 216, 248, 281, 306, 319, 341, 342, 355, 361, 364, 381, 412, 468, 483, 532, 539, 559, 569, 576], "ζ = 1/4*": [62, 66, 78, 91, 92, 105, 116, 121, 125, 127, 151, 154, 160, 162, 165, 187, 189, 202, 208, 215, 228, 237, 286, 294, 337, 347, 359, 359, 375, 396, 400, 419, 450, 479, 484, 504, 552, 559, 569], "ζ = 1/2": [83, 87, 87, 98, 104, 106, 112, 132, 134, 138, 145, 161, 172, 187, 195, 196, 205, 245, 253, 257, 262, 267, 271, 305, 333, 335, 358, 364, 368, 406, 406, 428, 434, 445, 447, 513, 543, 549, 561]}, "(0, 0, ζ)": {"ζ = 0": [0, 0, 0, 63, 78, 79, 79, 107, 109, 115, 137, 139, 144, 146, 148, 154, 176, 182, 186, 209, 216, 248, 281, 306, 319, 341, 342, 355, 361, 364, 381, 412, 468, 483, 532, 539, 559, 569, 576], "ζ = 1/4*": [19, 21, 35, 54, 62, 84, 90, 93, 107, 124, 136, 137, 139, 148, 154, 155, 176, 181, 187, 210, 216, 252, 281, 307, 317, 341, 342, 355, 361, 364, 381, 415, 470, 483, 532, 539, 559, 569, 576], "ζ = 1/2": [35, 40, 41, 45, 65, 70, 87, 94, 108, 131, 131, 135, 139, 148, 155, 159, 176, 181, 189, 210, 216, 256, 281, 307, 315, 342, 342, 355, 361, 365, 381, 418, 471, 483, 532, 539, 558, 569, 576]}}, "density_of_states": {"bin_width_cm-1": 40, "percent_of_modes": [0, 3, 14, 14, 11, 8, 8, 6, 8, 6, 6, 4, 5, 5, 3]}, "mean_frequency_cm-1": 269, "mean_frequency_by_element_cm-1": {"Ba": 110, "Y": 168, "Cu": 220, "O": 351}, "debye_temperature_of_the_mean_frequency_K": 517, "widest_gap_cm-1": 0, "zero_point_energy_meV_per_atom": 50.1, "vibrational_free_energy_meV_per_atom": {"50 K": 50, "100 K": 48, "200 K": 35, "298 K": 14, "600 K": -90, "1000 K": -286}, "vibrational_entropy_J_per_K_mol_atoms": {"50 K": 1.8, "100 K": 6.7, "200 K": 16.7, "298 K": 24.6, "600 K": 40.5, "1000 K": 52.9}, "isochoric_heat_capacity_J_per_K_mol_atoms": {"50 K": 4.2, "100 K": 10.6, "200 K": 18.1, "298 K": 21.2, "600 K": 23.9, "1000 K": 24.5}, "isochoric_specific_heat_at_298_K_J_per_g_K": 0.414, "mean_on_site_force_constant_N_per_m": {"Ba": 108, "Y": 164, "Cu": 231, "O": 132}, "rms_displacement_along_one_axis_at_298_K_Å": {"Ba": 0.078, "Y": 0.068, "Cu": 0.073, "O": 0.093}, "rms_displacement_along_one_axis_at_0_K_Å": {"Ba": 0.035, "Y": 0.036, "Cu": 0.039, "O": 0.061}, "rms_displacement_by_axis_at_298_K_Å": {"Ba": {"a": 0.078, "b": 0.075, "c": 0.081}, "Y": {"a": 0.066, "b": 0.067, "c": 0.071}, "Cu": {"a": 0.067, "b": 0.062, "c": 0.087}, "O": {"a": 0.096, "b": 0.081, "c": 0.099}}}, "measured": ["Measured: Debye temperature 383 K (calorimetric, nominal O7-δ).", "Measured: Debye temperature 425 K.", "Measured: Debye temperature 437 K (from elastic constants, oxygen content 7-x).", "Measured: heat capacity 290 J/(mol K) (298 K, approximate value, nominal oxygen content)."], "ground_state": {"method": "r²SCAN", "program": "dft", "energy_above_hull_meV_per_atom": 9, "magnetic_order": "antiferromagnetic"}, "notes_on_the_results": {"notes": ["The zone's boundary is listed only where a wave doubles the cell. The softest mode there has 34% of its kinetic energy on Ba, 27% on Cu, 21% on Y and 18% on O, and moves the atoms mostly along a.", "The spectrum has no gap wider than 6 cm⁻¹.", "It's calculated as a metal, without LO–TO splitting, so if the real crystal has a gap, the top of each band of modes may be too low.", "The forces are those of its calculated antiferromagnetic order at 0 K."]}, "run_times": {"this_property": ["r²SCAN single point, 93 runs (spin-polarised): from 47 s (26 atoms, 192 k-points) to 9.7 min (52 atoms, 256 k-points) on 16 vCPUs, summing to 5.7 h.", "phonopy, phonon spectrum and thermal properties from given force constants (13 atoms): 2 s on 4 vCPUs (Intel Xeon).", "phonopy, phonon density of states from given force constants (13 atoms): 2 s on 4 vCPUs (Intel Xeon).", "phonopy, phonon dispersion from given force constants (13 atoms): 1 s on 4 vCPUs (Intel Xeon).", "Together these used 91 vCPU-hours."]}}